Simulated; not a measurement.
{"formula": "La2MgO4", "space_group": "I4/mmm", "property": "electric field gradients and quadrupole couplings", "method": {"name": "r²SCAN", "program": "dft", "known_error": "In our tests on 74 crystals, 83 quadrupole couplings of various elements lay typically 10% from the measured ones, and within 25% four times in five, though small ones can be far off."}, "notes": ["The gradients are for atoms at rest. Vzz is the tensor's principal value of largest size. A coupling is the size of eQVzz/h, for the isotope's tabulated quadrupole moment Q (Stone, IAEA, INDC(NDS)-0833, 2021). A site's number counts its element's sites in the structure's order.", "The remaining notes are on the crystal's structure and ground state.", "The gap in r²SCAN is typically 20 to 30% too narrow, by our tests."], "caution": "The crystal's structure or ground state is in some doubt; see the notes after the results.", "structure": {"cell": {"a": 3.892, "c": 12.539}, "sites": [["La", "4e", 0, 0, 0.363], ["Mg", "2a", 0, 0, 0], ["O", "4c", 0, 0.5, 0], ["O", "4e", 0, 0, 0.1773]], "relaxed_in": "r²SCAN", "starting_structure": "a calculated one from the Alexandria database"}, "values": {"sites": {"La": {"Vzz_1e21_V_per_m2": -17.3, "asymmetry": 0.0, "Vzz_axis": "along c (towards a neighbouring O)", "isotope": "139La", "quadrupole_coupling_size_MHz": 86.2, "highest_NQR_line_MHz": 18.5}, "Mg": {"Vzz_1e21_V_per_m2": 3.54, "asymmetry": 0.0, "isotope": "25Mg", "quadrupole_coupling_size_MHz": 17.0, "highest_NQR_line_MHz": 5.11}, "O1": {"Vzz_1e21_V_per_m2": -3.01, "asymmetry": 0.38, "isotope": "17O", "quadrupole_coupling_size_MHz": 1.86, "highest_NQR_line_MHz": 0.544}, "O2": {"Vzz_1e21_V_per_m2": -3.06, "asymmetry": 0.0, "isotope": "17O", "quadrupole_coupling_size_MHz": 1.89, "highest_NQR_line_MHz": 0.567}}}, "ground_state": {"method": "r²SCAN", "program": "dft", "energy_above_hull_meV_per_atom": 42, "magnetic_order": "none"}, "notes_on_the_results": {"notes": ["The remaining notes are on the crystal's structure and ground state.", "Another structure of this formula, one from the Materials Project in space group Cmce, lies 7 meV per atom below the crystal."]}, "run_times": {"this_property": ["r²SCAN single point with electric field gradients (7 atoms, 400 k-points): 5 s on 4 vCPUs (AMD EPYC)."]}}